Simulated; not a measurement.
{"formula": "WP4O13", "space_group": "P-1", "property": "electric field gradients and quadrupole couplings", "method": {"name": "r²SCAN+rVV10", "program": "dft", "known_error": "In our tests on 74 crystals, 83 quadrupole couplings of various elements lay typically 10% from the measured ones, and within 25% four times in five, though small ones can be far off."}, "notes": ["The gradients are for atoms at rest. Vzz is the tensor's principal value of largest size. A coupling is the size of eQVzz/h, for the isotope's tabulated quadrupole moment Q (Stone, IAEA, INDC(NDS)-0833, 2021). A site's number counts its element's sites in the structure's order.", "Spin–orbit coupling is left out, which can move the gradients at and beside W. In our tests it moved some heavy elements' by next to nothing, and Bi's in Bi₂Se₃ by over half.", "We haven't compared a gradient at W with measurement, so the known error doesn't cover it.", "The remaining notes are on the crystal's structure and ground state.", "The gap in r²SCAN+rVV10 is typically 20 to 30% too narrow, by our tests."], "caution": "Some of these results are doubtful; see the notes after them.", "structure": {"cell": {"a": 5.08, "b": 7.75, "c": 11.802, "alpha": 82.84, "beta": 79.74, "gamma": 84.91}, "sites": [["W", "2i", 0.0889, 0.0448, 0.2711], ["P", "2i", 0.0437, 0.3621, 0.6978], ["P", "2i", 0.3077, 0.1278, 0.8655], ["P", "2i", 0.3748, 0.409, 0.1995], ["P", "2i", 0.4821, 0.2071, 0.4134], ["O", "2i", 0.0418, 0.8084, 0.339], ["O", "2i", 0.0808, 0.0117, 0.8501], ["O", "2i", 0.1083, 0.5089, 0.612], ["O", "2i", 0.1581, 0.273, 0.2033], ["O", "2i", 0.2064, 0.5912, 0.2015], ["O", "2i", 0.2501, 0.0949, 0.3962], ["O", "2i", 0.2538, 0.8839, 0.6513], ["O", "2i", 0.2694, 0.2951, 0.7734], ["O", "2i", 0.3134, 0.1689, 0.981], ["O", "2i", 0.3897, 0.601, 0.889], ["O", "2i", 0.4296, 0.9665, 0.1957], ["O", "2i", 0.4365, 0.3788, 0.3297], ["O", "2i", 0.4883, 0.2282, 0.5331]], "relaxed_in": "r²SCAN+rVV10", "starting_structure": "a calculated one from the Materials Project"}, "values": {"sites": {"W": {"Vzz_1e21_V_per_m2": 17.6, "asymmetry": 0.99}, "P1": {"Vzz_1e21_V_per_m2": -8.34, "asymmetry": 0.17}, "P2": {"Vzz_1e21_V_per_m2": -8.05, "asymmetry": 0.24}, "P3": {"Vzz_1e21_V_per_m2": -8.02, "asymmetry": 0.28}, "P4": {"Vzz_1e21_V_per_m2": -7.82, "asymmetry": 0.12}, "O1": {"Vzz_1e21_V_per_m2": 10.0, "asymmetry": 0.21, "Vzz_axis": "towards a neighbouring P", "isotope": "17O", "quadrupole_coupling_size_MHz": 6.2, "highest_NQR_line_MHz": 1.84}, "O2": {"Vzz_1e21_V_per_m2": 9.38, "asymmetry": 0.2, "Vzz_axis": "towards a neighbouring P", "isotope": "17O", "quadrupole_coupling_size_MHz": 5.81, "highest_NQR_line_MHz": 1.73}, "O3": {"Vzz_1e21_V_per_m2": 7.56, "asymmetry": 0.17, "Vzz_axis": "towards a neighbouring P", "isotope": "17O", "quadrupole_coupling_size_MHz": 4.68, "highest_NQR_line_MHz": 1.4}, "O4": {"Vzz_1e21_V_per_m2": 9.26, "asymmetry": 0.23, "Vzz_axis": "towards a neighbouring P", "isotope": "17O", "quadrupole_coupling_size_MHz": 5.73, "highest_NQR_line_MHz": 1.7}, "O5": {"Vzz_1e21_V_per_m2": 13.2, "asymmetry": 0.45, "Vzz_axis": "at 26° to its shortest bond (to P)", "isotope": "17O", "quadrupole_coupling_size_MHz": 8.17, "highest_NQR_line_MHz": 2.36}, "O6": {"Vzz_1e21_V_per_m2": 9.76, "asymmetry": 0.14, "Vzz_axis": "towards a neighbouring P", "isotope": "17O", "quadrupole_coupling_size_MHz": 6.04, "highest_NQR_line_MHz": 1.8}, "O7": {"Vzz_1e21_V_per_m2": 10.2, "asymmetry": 0.05, "Vzz_axis": "towards a neighbouring P", "isotope": "17O", "quadrupole_coupling_size_MHz": 6.3, "highest_NQR_line_MHz": 1.89}, "O8": {"Vzz_1e21_V_per_m2": 13.6, "asymmetry": 0.47, "Vzz_axis": "at 23° to its shortest bond (to P)", "isotope": "17O", "quadrupole_coupling_size_MHz": 8.44, "highest_NQR_line_MHz": 2.43}, "O9": {"Vzz_1e21_V_per_m2": 6.75, "asymmetry": 0.04, "Vzz_axis": "towards a neighbouring P", "isotope": "17O", "quadrupole_coupling_size_MHz": 4.18, "highest_NQR_line_MHz": 1.25}, "O10": {"Vzz_1e21_V_per_m2": 6.93, "asymmetry": 0.17, "Vzz_axis": "towards a neighbouring P", "isotope": "17O", "quadrupole_coupling_size_MHz": 4.29, "highest_NQR_line_MHz": 1.28}, "O11": {"Vzz_1e21_V_per_m2": 10.3, "asymmetry": 0.13, "Vzz_axis": "towards a neighbouring P", "isotope": "17O", "quadrupole_coupling_size_MHz": 6.39, "highest_NQR_line_MHz": 1.91}, "O12": {"Vzz_1e21_V_per_m2": 13.4, "asymmetry": 0.5, "Vzz_axis": "at 24° to its shortest bond (to P)", "isotope": "17O", "quadrupole_coupling_size_MHz": 8.29, "highest_NQR_line_MHz": 2.38}, "O13": {"Vzz_1e21_V_per_m2": 7.34, "asymmetry": 0.14, "Vzz_axis": "along c (towards a neighbouring P)", "isotope": "17O", "quadrupole_coupling_size_MHz": 4.54, "highest_NQR_line_MHz": 1.36}}}, "ground_state": {"method": "r²SCAN+rVV10", "program": "dft", "energy_above_hull_meV_per_atom": 75, "magnetic_order": "none"}, "notes_on_the_results": {"notes": ["By Löwdin's projections, O12's p orbital along the axis of Vzz holds 1.48 electrons, and the two across it 1.79 each on average; O5's p orbital along the axis of Vzz holds 1.47 electrons, and the two across it 1.79 each on average; O8's p orbital along the axis of Vzz holds 1.48 electrons, and the two across it 1.80 each on average. These counts move charge from anions to cations, so they compare only between sites with like neighbours, and to about 0.03 electron. In our tests such counts followed large changes of a gradient, but not always those of about 10%.", "Where the asymmetry is near 1, Vzz's sign and axis say little.", "The remaining notes are on the crystal's structure and ground state.", "The crystal's relaxation began in space group P1 with 36 atoms in the primitive cell, and ended within 0.03 Å of the higher symmetry of space group P-1."]}, "run_times": {"this_property": ["r²SCAN+rVV10 single point with electric field gradients (36 atoms, 108 k-points): 40 s on 16 vCPUs (AMD EPYC).", "r²SCAN+rVV10 single point (36 atoms, 108 k-points): 74 s on 16 vCPUs (AMD EPYC).", "Together these used 30 vCPU-minutes."]}}